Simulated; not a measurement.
{"formula": "Pb2ZrTiO6", "space_group": "I4mm", "property": "core-level binding energy in X-ray photoemission", "of": {"line": "Zr 3d5/2"}, "method": {"name": "HSE06 without the valence electrons' spin–orbit coupling, with a core electron taken out of one atom in a supercell of 80 atoms, and the valence electrons relaxed (ΔSCF)", "program": "dft", "known_error": "In our tests without moments, this calculation in HSE06 put 15 measured lines of elements past Ti too low by 0.4 to 2.8 eV, so only differences between one element's crystals should be set against measurements."}, "notes": ["The hole leaves the supercell charged. The DFT code adds 0.34 eV for its periodic images, with the electrons' permittivity of 5.8 to 6.1 that it gives in r²SCAN.", "Counted from the valence band's top, an energy tells as much of that top as of the atom's charge, and a spectrum that is counted from the Fermi level would lie higher.", "The energies are the calculation's own, with no measured line to set their scale. In the supercell, the DFT code's search for a lower state of the electrons was off. Satellites, vibrations and surfaces are left out.", "The remaining notes are on the crystal's structure and ground state.", "The gap in r²SCAN is typically 20 to 30% too narrow, by our tests."], "caution": "The crystal's structure or ground state is in some doubt; see the notes after the results.", "values": {"binding_energy_from_the_valence_band_top_eV": 178.29, "counted_from": "the valence band's top"}, "structure": {"cell": {"a": 5.679, "c": 8.428}, "sites": [["Pb", "4b", 0, 0.5, 0], ["Zr", "2a", 0, 0, 0.2235], ["Ti", "2a", 0, 0, 0.7208], ["O", "2a", 0, 0, 0.4527], ["O", "2a", 0, 0, 0.9351], ["O", "8c", 0.2427, 0.2427, 0.6829]], "relaxed_in": "r²SCAN", "starting_structure": "an ordered model of a disordered alloy, made by putting other elements into a structure from the Materials Project or the Crystallography Open Database and relaxing it with the learned potential PET-OMat"}, "ground_state": {"method": "r²SCAN", "program": "dft", "energy_above_hull_meV_per_atom": 31, "magnetic_order": "none"}, "notes_on_the_results": {"notes": ["The same calculation in plain r²SCAN gives 179.89 eV. Part of that difference is the core's own, and alike in all of the element's crystals.", "The remaining notes are on the crystal's structure and ground state.", "Another structure of this formula, one from the Materials Project in space group P4mm, lies 10 meV per atom below the crystal."]}, "run_times": {"this_property": ["HSE06 single point (10 atoms, 32 k-points): 13 s on 16 vCPUs (AMD EPYC).", "r²SCAN DFPT permittivity and Born charges with their ground state (10 atoms, 5×5×5 k-mesh, 5×5×5 k-mesh for the density and further k-points of its own for the field's response): 9 s on 16 vCPUs (AMD EPYC).", "pydefect, image-charge correction: 1 s on 4 vCPUs (Intel Xeon).", "HSE06 ΔSCF core-level binding energy from a ground state and a spin-polarised core-hole run (80 atoms, 4 k-points): 12 min on 32 vCPUs (AMD EPYC).", "r²SCAN single point (10 atoms, 32 k-points): 6 s on 4 vCPUs (AMD EPYC).", "r²SCAN ΔSCF core-level binding energy from a ground state and a spin-polarised core-hole run (80 atoms, 4 k-points): 43 s on 16 vCPUs (AMD EPYC).", "Together these used 6.7 vCPU-hours."]}}